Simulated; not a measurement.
{"formula": "YbPdBi", "space_group": "F-43m", "property": "surface energy and work function", "of": {"face": "(1 1 0)", "termination": "YbPdBi, with YbPdBi at 2.36 Å beneath it as cut"}, "method": {"name": "r²SCAN+rVV10 on a slab", "program": "dft", "known_error": "In our r²SCAN tests on four faces of Fe and Ni, work functions were 0.25 to 1.0 eV too low, and Fe's mean surface energy matched measurement; other magnets' are untested."}, "notes": ["The slab was started in the crystal's magnetic order, and no other was tried at the face.", "Its f electrons can settle in other orbitals than the crystal's, which isn't checked directly. In our tests that moved a metal's surface energy by about 0.1 J/m², and made an oxide's far too high.", "The surface stress is rough: in our test on one face of a metal, it went from 0.8 to 1.9 N/m with the mesh and the thickness.", "The moments are sizes, for each element's outermost atoms, however deep those lie. Each is within a sphere whose radius is about 0.4 of its atom's shortest bond, so a change in that bond at the face changes the value by that alone.", "The cut breaks 12.7 Yb–Bi (3.33 Å), 6.4 Pd–Bi (2.88 Å) and 6.4 Yb–Pd (2.88 Å) bonds per nm², for the two new faces together.", "The slab is bare and stoichiometric. A learned potential (PET-OMat) chose its cut and starting positions, from which r²SCAN+rVV10 relaxed it. A reconstruction may have been missed, and no other thickness was tried.", "The values leave out spin–orbit coupling.", "The remaining notes are on the crystal's structure and ground state.", "r²SCAN binds trivalent Yb too weakly, by about 0.6 eV for each Yb atom beyond its usual error, and divalent YbCl₂ by 0.4, in our tests against measurement. It also puts Yb's filled 4f levels too high, which narrows the gap of a compound of divalent Yb or closes it.", "r²SCAN+rVV10 can give a metal moments that are too large, or that the real one lacks, and can choose the wrong order."], "caution": "Some of these results are doubtful; see the notes after them.", "structure": {"cell": {"a": 6.662}, "sites": [["Yb", "4a", 0, 0, 0], ["Pd", "4c", 0.25, 0.25, 0.25], ["Bi", "4b", 0.5, 0.5, 0.5]], "relaxed_in": "r²SCAN+rVV10", "starting_structure": "a calculated one from the Materials Project", "slab": {"atoms": 36, "thickness_A": 14.1, "surface_cell": {"a": 8.16, "b": 8.16, "gamma": 70.5}}}, "values": {"surface_energy_J_per_m2": 1.13, "work_function_eV": 3.92, "tensile_surface_stress_averaged_over_directions_N_per_m": 0.8, "outer_atoms_move_out_from_slab_middle_A": {"Yb": -0.03, "Pd": -0.16, "Bi": 0.09}, "moment_within_spheres_of_topmost_atoms_μB": {"Yb": 0.26}, "their_moment_within_spheres_in_the_crystal_μB": {"Yb": 0.44}}, "ground_state": {"method": "r²SCAN+rVV10", "program": "dft", "energy_above_hull_meV_per_atom": 0, "magnetic_order": "antiferromagnetic", "kind_of_order_is_decided_in_this_method": false}, "notes_on_the_results": {"notes": ["Those differ slightly, which adds to the error of any difference between the runs, and can by itself fail a check.", "The remaining notes are on the crystal's structure and ground state.", "Learned potentials relaxed some other structures of this formula and put them higher, and DFT didn't calculate them, so one may still be lower.", "The magnetic order is undecided, since the lowest states are too close to rank with confidence.", "Spin–orbit coupling takes the ground state's density of states at the Fermi level from 2.07 to 4.07 per eV per atom. So large a change may come from a sharp peak, and is then unreliable.", "Spin–orbit coupling takes the ground state's largest spin moment from 0.38 to 0.26 μB."]}, "run_times": {"this_property": ["The learned potential PET-OMat, first guess at the structure, which DFT may not use (12 atoms): 9 s on 4 vCPUs (AMD EPYC).", "The learned potential PET-OMat, screening and relaxations of candidate slabs, 3 runs (at most 96 atoms): from 25 s (1 face) to 88 s (8 faces) on 16 vCPUs (AMD EPYC), summing to 2.7 min.", "r²SCAN+rVV10 relaxation in a fixed cell, 3 runs (spin-polarised, cell with vacuum): from 6.1 min (24 atoms, 36 k-points, 6 steps) to 11 min (36 atoms, 20 k-points, 5 steps) on 16 vCPUs, summing to 27 min.", "r²SCAN+rVV10 single point, 6 runs (spin-polarised): from 1.9 min (12 atoms, 686 k-points) to 21 min (36 atoms, 42 k-points, cell with vacuum) on 16 vCPUs (AMD EPYC), summing to 57 min.", "r²SCAN+rVV10 relaxation in a fixed cell, with its SCF unconverged (24 atoms, 36 k-points, spin-polarised, cell with vacuum): 35 min on 16 vCPUs (AMD EPYC).", "r²SCAN+rVV10 relaxation in a fixed cell (24 atoms, 36 k-points, spin-polarised, cell with vacuum, 4 steps): 2.5 h on 32 vCPUs (AMD EPYC).", "r²SCAN+rVV10 single point, with its SCF unconverged (24 atoms, 81 k-points, spin-polarised, cell with vacuum): 1.8 h on 16 vCPUs (AMD EPYC).", "r²SCAN+rVV10 single point (24 atoms, 81 k-points, spin-polarised, cell with vacuum): 5.6 h on 32 vCPUs (Intel Xeon).", "Together these used 322 vCPU-hours.", "These runs were for 4 cuts of its faces together."]}}